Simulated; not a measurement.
{"formula": "Sc8Ni2In", "space_group": "C2/m", "property": "magnetic ground state among collinear orders", "method": {"name": "r²SCAN", "program": "dft", "known_error": "On metals with no moment on V to Ni or in an f shell in our tests, it told rightly whether a magnet has a net moment or is an antiferromagnet in 4 of 7, gave moments to 7 of 18 that have no magnetic order, and made weak magnets' moments several times too large. Its competing phases and elements may have used any of our builds. Put on one zero, their energies agreed within 0.13 meV per atom in nine of ten, but about one magnetic run in fifty ended in another state."}, "notes": ["The moments are spins alone, and a site's is that within a sphere whose radius is about 0.4 of its atom's shortest bond.", "A label such as Sc1 counts that element's sites, in the structure's order.", "r²SCAN can give a metal moments that are too large, or that the real one lacks, and can choose the wrong order."], "caution": "Some of these results are doubtful; see the notes after them.", "structure": {"cell": {"a": 16.496, "b": 3.337, "c": 8.755, "beta": 99.79}, "sites": [["Sc", "4i", 0.1615, 0, 0.5161], ["Sc", "4i", 0.1763, 0, 0.8935], ["Sc", "4i", 0.3574, 0, 0.8077], ["Sc", "4i", 0.4722, 0, 0.3155], ["Ni", "4i", 0.2619, 0, 0.2772], ["In", "2a", 0, 0, 0]], "relaxed_in": "r²SCAN", "starting_structure": "a calculated one from the Alexandria database"}, "values": {"magnetic_order": "antiferromagnetic", "kind_of_order_is_decided_in_this_method": true, "net_moment_μB_per_formula_unit": 0.0, "site_moments_μB": {"Sc1": [0.09, -0.09], "Sc2": [0.21, -0.21], "Sc3": [0.13, -0.13], "Sc4": [0.46, -0.46], "Ni": [0.04, -0.04], "In": [0.03, -0.03]}, "list_of_orders": [{"order": "the ground state's order (spins opposed in all of the Sc4–Sc4 pairs at 3.20 Å, none of the Sc2–Sc4 pairs at 5.60 Å, none at 5.66 Å and none of the Sc4–Sc4 pairs at 5.77 Å)", "energy_meV_per_magnetic_atom": -13.0}, {"order": "spins opposed in none of the Sc4–Sc4 pairs at 3.20 Å, none of the Sc2–Sc4 pairs at 5.60 Å, all at 5.66 Å and all of the Sc4–Sc4 pairs at 5.77 Å", "energy_meV_per_magnetic_atom": -12.6}, {"order": "spins opposed in all of the Sc4–Sc4 pairs at 3.20 Å and all at 5.77 Å (0.5 μB on only half of the Sc)", "energy_meV_per_magnetic_atom": -10.9}, {"order": "parallel spins", "energy_meV_per_magnetic_atom": 0}]}, "ground_state": {"method": "r²SCAN", "program": "dft", "energy_above_hull_meV_per_atom": 61}, "notes_on_the_results": {"notes": ["By their coarse meshes of k-points, the list's energies can be several meV off.", "Spins are opposed in all of the Sc4–Sc4 pairs at 3.20 Å and in none at 3.34 Å. The spins form (001) layers 3.2 to 5.4 Å apart, two up and two down.", "This is the lowest state found from 27 collinear starts. The list's distances and energies, per magnetic atom, are from rougher runs with fewer k-points, on the structure relaxed from parallel spins. With the two compared states relaxed and with the full k-points, this state lies 11.8 meV per magnetic atom below parallel spins. The list leaves out further states, from −7.5 up. The atoms that count as magnetic here are 1/4 of the Sc."]}}